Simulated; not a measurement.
{"material": "amorphous Ge₀.₈B₀.₂O₁.₉ on GaN", "family": "amorphous insulators on GaN and silicon carbide", "design": {"channel": "GaN", "host": "Ge", "guest": "B", "share": 0.2, "nitrogen": 0}, "what": "one cell of amorphous Ge₀.₈B₀.₂O₁.₉", "formula": "B8Ge32O76", "method": "Quenched from the melt with the learned potential PET-MAD, which also gave the vibrations, and relaxed with its cell in r²SCAN (our DFT code). The gap with vibrations is from one snapshot, so its difference from the gap at rest is noisy. A gap is at Γ. It passes over one filled level for every 20 anions, and up to as many empty ones that are spread over fewer than ten atoms. The optical permittivity is from r²SCAN in VASP.", "check_against_measurements": {"summary": "Barriers for holes were compared with 18 photoemission values from three groups, mostly of simple oxides on GaN. A change of insulator within one group's values was 0.63 eV off, against 1.03 eV for predicting no change, but among the metal oxides alone it was hardly better than predicting no change. Barriers for electrons failed the same check (1.6 eV off, no better than no change), and oxynitrides, the interface's own dipole and the other properties are unchecked.", "properties": {"barrier for holes": {"bar": "missed, with an error in a change of 0.63 eV, where 0.5 was allowed and predicting no change gives 1.03", "least_change_taken_as_resolved": "0.65 eV"}}, "failed": {"barrier for electrons": "an error in a change of 1.63 eV, against a bar of 0.50 and 1.60 for predicting no change"}}, "known_limit": "Against 12 measured cases on GaN and SiC, ten of this method's conduction edges were within about 0.8 eV, as often high as low. MgO's was about 3 eV too low, and that of an oxide of Al and Ti 1.5 eV too high. So a change in the barrier for electrons between insulators was no better than predicting none.", "caveats": ["By our own rule, a cell is partly crystallised if its cations' strongest Bragg peak is over half a perfect crystal's. Glassy ones have 0.15 to 0.4 of it, and some lie between.", "The hybrid's gaps of these glasses can miss those of real films by about 2 eV either way. Silica's is 9.9 eV against a measured 8.9 (Afanas'ev and Stesmans, 2000), and MgO's barriers on GaN are 2.3 eV for holes and 0.1 for electrons, against a measured 1.2 and 2.8 (Supardan and colleagues, 2019)."], "quench_ps": 14.4, "partly_crystallised": false, "density_g_cm3": 3.092, "optical_permittivity_zz": 2.368, "gap_ev": {"r2scan": 4.269, "hse06": 5.44, "dielectric_dependent_pbe0": 8.056, "dielectric_dependent_pbe0_with_vibrations": 7.717}, "cations": {"B": {"anions_around": 3.0, "median_bond_angstrom": 1.371}, "Ge": {"anions_around": 4.031, "median_bond_angstrom": 1.748}}, "largest_force_left_ev_angstrom": 0.048, "structure_from_learned_potential": {"lattice_angstrom": [[12.499, 0.0, 0.0], [0.0, 12.499, 0.0], [0.0, 0.0, 12.499]], "sites_fractional": [["O", 0.0956, 0.442, 0.4118], ["B", 0.5767, 0.8877, 0.3012], ["O", 0.8847, 0.1803, 0.7599], ["O", 0.8388, 0.6875, 0.6209], ["Ge", 0.752, 0.1116, 0.0523], ["O", 0.217, 0.0693, 0.8999], ["Ge", 0.7205, 0.8776, 0.1377], ["O", 0.7135, 0.8344, 0.4901], ["Ge", 0.7535, 0.7007, 0.51], ["O", 0.1436, 0.3618, 0.0402], ["O", 0.2581, 0.6872, 0.7496], ["Ge", 0.8738, 0.5154, 0.8611], ["O", 0.5578, 0.7789, 0.2891], ["Ge", 0.8002, 0.1749, 0.4054], ["O", 0.9054, 0.2172, 0.3228], ["O", 0.9163, 0.8538, 0.4201], ["Ge", 0.1885, 0.7866, 0.68], ["Ge", 0.5854, 0.3402, 0.3775], ["O", 0.7868, 0.0359, 0.3861], ["Ge", 0.1865, 0.4461, 0.3058], ["O", 0.42, 0.7654, 0.1096], ["O", 0.212, 0.9049, 0.7493], ["O", 0.7643, 0.9718, 0.0455], ["O", 0.7921, 0.4418, 0.7746], ["O", 0.4338, 0.4129, 0.7088], ["Ge", 0.1348, 0.4873, 0.538], ["O", 0.2545, 0.5613, 0.5238], ["O", 0.5313, 0.9437, 0.3815], ["Ge", 0.5422, 0.7222, 0.1599], ["O", 0.4154, 0.0013, 0.559], ["O", 0.7476, 0.6126, 0.1898], ["Ge", 0.0326, 0.6039, 0.1724], ["O", 0.1623, 0.3794, 0.6203], ["O", 0.6501, 0.3496, 0.6957], ["O", 0.4119, 0.5812, 0.8778], ["O", 0.4288, 0.5925, 0.4513], ["O", 0.0976, 0.2264, 0.7053], ["Ge", 0.8141, 0.9332, 0.4769], ["Ge", 0.4363, 0.8945, 0.4711], ["O", 0.1256, 0.3907, 0.8055], ["O", 0.4647, 0.1038, 0.2299], ["Ge", 0.7542, 0.1027, 0.6258], ["Ge", 0.9673, 0.6543, 0.6631], ["O", 0.195, 0.3189, 0.2509], ["B", 0.9067, 0.2048, 0.2133], ["B", 0.2374, 0.8193, 0.4488], ["Ge", 0.8786, 0.7627, 0.3187], ["O", 0.6415, 0.6208, 0.5313], ["O", 0.0024, 0.709, 0.269], ["O", 0.6353, 0.0706, 0.5557], ["O", 0.8163, 0.2001, 0.5436], ["B", 0.4787, 0.1809, 0.3061], ["O", 0.0334, 0.6708, 0.0498], ["O", 0.0503, 0.7661, 0.6714], ["Ge", 0.5232, 0.3331, 0.6357], ["B", 0.1273, 0.3321, 0.7119], ["O", 0.0408, 0.9485, 0.2428], ["O", 0.2382, 0.6772, 0.9731], ["O", 0.8149, 0.6602, 0.3898], ["O", 0.8079, 0.5816, 0.9656], ["B", 0.684, 0.4336, 0.7584], ["Ge", 0.4089, 0.8746, 0.0242], ["O", 0.1857, 0.1406, 0.1187], ["Ge", 0.5023, 0.1079, 0.5399], ["Ge", 0.1418, 0.9594, 0.8557], ["O", 0.6164, 0.5065, 0.805], ["O", 0.5334, 0.3745, 0.5027], ["O", 0.7138, 0.4279, 0.1154], ["O", 0.5142, 0.9658, 0.0423], ["O", 0.0371, 0.2144, 0.9232], ["O", 0.5306, 0.5834, 0.1664], ["O", 0.8013, 0.1594, 0.9304], ["O", 0.4742, 0.2035, 0.6385], ["Ge", 0.6455, 0.5141, 0.2077], ["Ge", 0.0648, 0.3514, 0.9262], ["O", 0.6405, 0.944, 0.2324], ["O", 0.6214, 0.1601, 0.0666], ["O", 0.3236, 0.8611, 0.3953], ["O", 0.8292, 0.8222, 0.2043], ["O", 0.9365, 0.5042, 0.1576], ["Ge", 0.0176, 0.1579, 0.7974], ["O", 0.6303, 0.465, 0.3351], ["Ge", 0.3297, 0.6951, 0.8702], ["B", 0.798, 0.1514, 0.8222], ["O", 0.1505, 0.5443, 0.2125], ["Ge", 0.1266, 0.2644, 0.1419], ["O", 0.2493, 0.8033, 0.5565], ["Ge", 0.8134, 0.5291, 0.0946], ["O", 0.3946, 0.8194, 0.8947], ["O", 0.947, 0.4243, 0.9381], ["O", 0.4935, 0.7943, 0.5454], ["O", 0.185, 0.7772, 0.1644], ["Ge", 0.1078, 0.8379, 0.2657], ["O", 0.3122, 0.4834, 0.356], ["O", 0.4987, 0.2865, 0.2796], ["Ge", 0.501, 0.0977, 0.0937], ["O", 0.8342, 0.9873, 0.6047], ["O", 0.3932, 0.1525, 0.0215], ["O", 0.7136, 0.1169, 0.7608], ["O", 0.4726, 0.6346, 0.6788], ["Ge", 0.1425, 0.7588, 0.0316], ["O", 0.8201, 0.1586, 0.1638], ["O", 0.6433, 0.7766, 0.0776], ["B", 0.3304, 0.5452, 0.445], ["O", 0.6872, 0.2461, 0.3685], ["O", 0.028, 0.0198, 0.8015], ["Ge", 0.4825, 0.5306, 0.7689], ["O", 0.0244, 0.5601, 0.5788], ["O", 0.9564, 0.6029, 0.7926], ["O", 0.1009, 0.8654, 0.9512], ["Ge", 0.2719, 0.0821, 0.028], ["O", 0.2954, 0.9477, 0.0643], ["O", 0.1484, 0.7928, 0.3937], ["Ge", 0.507, 0.6576, 0.5465], ["O", 0.9898, 0.2443, 0.1545], ["O", 0.4723, 0.1607, 0.4139]]}, "structure_after_r2scan": {"lattice_angstrom": [[12.68, -0.01, -0.137], [-0.01, 12.498, -0.131], [-0.137, -0.131, 12.294]], "sites_fractional": [["O", 0.0918, 0.4472, 0.4099], ["B", 0.5799, 0.8835, 0.3027], ["O", 0.8741, 0.1656, 0.7579], ["O", 0.8423, 0.6866, 0.6175], ["Ge", 0.7473, 0.1131, 0.0554], ["O", 0.2082, 0.0688, 0.899], ["Ge", 0.7201, 0.8762, 0.1363], ["O", 0.7163, 0.8373, 0.4862], ["Ge", 0.7549, 0.7034, 0.5061], ["O", 0.1391, 0.3541, 0.0382], ["O", 0.26, 0.6804, 0.7489], ["Ge", 0.8784, 0.5243, 0.8635], ["O", 0.5633, 0.7741, 0.2892], ["Ge", 0.7998, 0.1795, 0.4046], ["O", 0.9064, 0.2226, 0.3275], ["O", 0.9165, 0.86, 0.4202], ["Ge", 0.1924, 0.7794, 0.6777], ["Ge", 0.5871, 0.3403, 0.3717], ["O", 0.7909, 0.04, 0.3825], ["Ge", 0.1848, 0.4485, 0.3076], ["O", 0.4226, 0.7702, 0.111], ["O", 0.2102, 0.899, 0.7507], ["O", 0.7594, 0.9737, 0.047], ["O", 0.796, 0.4512, 0.7737], ["O", 0.4421, 0.4222, 0.7026], ["Ge", 0.1315, 0.4775, 0.5437], ["O", 0.2513, 0.5502, 0.5405], ["O", 0.5309, 0.9411, 0.3806], ["Ge", 0.5441, 0.7213, 0.1553], ["O", 0.4225, 0.0032, 0.5612], ["O", 0.7404, 0.615, 0.1899], ["Ge", 0.034, 0.6067, 0.1731], ["O", 0.1531, 0.3593, 0.6121], ["O", 0.6555, 0.3557, 0.6951], ["O", 0.4148, 0.5802, 0.8817], ["O", 0.4229, 0.5895, 0.4697], ["O", 0.0824, 0.212, 0.6984], ["Ge", 0.814, 0.9382, 0.4751], ["Ge", 0.4399, 0.8939, 0.4723], ["O", 0.1152, 0.3791, 0.799], ["O", 0.4633, 0.0999, 0.2273], ["Ge", 0.7533, 0.1098, 0.6262], ["Ge", 0.9686, 0.651, 0.6624], ["O", 0.1936, 0.3203, 0.2522], ["B", 0.9073, 0.2063, 0.2165], ["B", 0.242, 0.8205, 0.4508], ["Ge", 0.8809, 0.7663, 0.3167], ["O", 0.6428, 0.6252, 0.5237], ["O", 0.0044, 0.7143, 0.2696], ["O", 0.6383, 0.0784, 0.5466], ["O", 0.8137, 0.2075, 0.5454], ["B", 0.4766, 0.1797, 0.3041], ["O", 0.0399, 0.6677, 0.0473], ["O", 0.0567, 0.7581, 0.6598], ["Ge", 0.5298, 0.338, 0.6337], ["B", 0.116, 0.3168, 0.705], ["O", 0.04, 0.9531, 0.2432], ["O", 0.2448, 0.6808, 0.9769], ["O", 0.8195, 0.6634, 0.3867], ["O", 0.8135, 0.5907, 0.969], ["B", 0.6889, 0.438, 0.7633], ["Ge", 0.4112, 0.8758, 0.0217], ["O", 0.1883, 0.1388, 0.1209], ["Ge", 0.5054, 0.1108, 0.5385], ["Ge", 0.1375, 0.9544, 0.8553], ["O", 0.6218, 0.5048, 0.819], ["O", 0.5409, 0.3774, 0.4993], ["O", 0.7162, 0.4298, 0.1077], ["O", 0.5148, 0.9677, 0.0373], ["O", 0.0228, 0.2111, 0.9205], ["O", 0.5298, 0.5823, 0.1544], ["O", 0.7956, 0.1597, 0.9332], ["O", 0.481, 0.2089, 0.6388], ["Ge", 0.6424, 0.5132, 0.199], ["Ge", 0.0576, 0.3465, 0.9228], ["O", 0.6444, 0.9395, 0.2365], ["O", 0.6184, 0.162, 0.0676], ["O", 0.3255, 0.8622, 0.3967], ["O", 0.8312, 0.8186, 0.1968], ["O", 0.9334, 0.5121, 0.1643], ["Ge", 0.0073, 0.1468, 0.7943], ["O", 0.6266, 0.4646, 0.3268], ["Ge", 0.3326, 0.6928, 0.8714], ["B", 0.788, 0.1483, 0.8242], ["O", 0.1501, 0.5461, 0.2135], ["Ge", 0.1249, 0.2602, 0.1427], ["O", 0.2595, 0.797, 0.5581], ["Ge", 0.8124, 0.5344, 0.097], ["O", 0.3985, 0.8167, 0.8908], ["O", 0.9493, 0.4298, 0.9386], ["O", 0.4973, 0.7959, 0.5487], ["O", 0.1856, 0.782, 0.1687], ["Ge", 0.1071, 0.8444, 0.2685], ["O", 0.3077, 0.4851, 0.3642], ["O", 0.4976, 0.2839, 0.275], ["Ge", 0.4993, 0.0991, 0.0901], ["O", 0.8319, 0.9938, 0.606], ["O", 0.3905, 0.1525, 0.018], ["O", 0.7019, 0.122, 0.7598], ["O", 0.4959, 0.6435, 0.6918], ["Ge", 0.1459, 0.7582, 0.0331], ["O", 0.8174, 0.1648, 0.1667], ["O", 0.6407, 0.7773, 0.0717], ["B", 0.326, 0.5415, 0.4602], ["O", 0.6871, 0.2463, 0.3615], ["O", 0.0218, 0.0095, 0.8002], ["Ge", 0.4922, 0.5342, 0.7756], ["O", 0.0211, 0.5419, 0.5932], ["O", 0.9568, 0.6152, 0.7982], ["O", 0.0999, 0.8613, 0.951], ["Ge", 0.2713, 0.0816, 0.0263], ["O", 0.2975, 0.9473, 0.059], ["O", 0.1495, 0.8006, 0.3983], ["Ge", 0.5119, 0.6597, 0.5535], ["O", 0.9909, 0.2371, 0.1565], ["O", 0.4683, 0.1635, 0.4132]]}, "run_times": ["r²SCAN and HSE06 on the channel's crystal in our DFT code (4 atoms): 11 s on 16 vCPUs (Intel Xeon).", "melt, quench and vibrations of the glass with PET-MAD, 6 runs (116 atoms): 2,607 to 2,742 s each on 4 vCPUs (AMD EPYC).", "r²SCAN relaxation of the glass in our DFT code, 6 runs (116 atoms): 144 to 982 s each on 16 vCPUs (AMD EPYC, Intel Xeon).", "levels of the glass in our DFT code, once with HSE06 and twice with dielectric-dependent PBE0, 6 runs (116 atoms): 396 to 903 s each on 16 vCPUs (AMD EPYC, Intel Xeon).", "melt and quench of the insulator on the channel with PET-MAD, 10 runs (293 atoms): 1,197 to 1,933 s each on 16 vCPUs (AMD EPYC).", "r²SCAN relaxation of the stack in our DFT code, 10 runs (383 atoms): 331 to 1,830 s each on 16 vCPUs (AMD EPYC, Intel Xeon)."]}